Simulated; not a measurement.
{"title": "Selective deposition: binding and first reactions of AlMe₂(OiPr) [isopropoxodimethylaluminium] on Cu₂O(100) with 5.6 bridging OH per nm² (a model of copper's native oxide)", "notation": "A star marks what is bound to the surface. Me is methyl and OiPr is isopropoxo.", "series": [{"series": "Selective deposition: AlMe₂(OiPr) [isopropoxodimethylaluminium] on each surface", "what_changes": "the surface"}, {"series": "Selective deposition: each precursor on Cu₂O(100) with 5.6 bridging OH per nm² (a model of copper's native oxide)", "what_changes": "the precursor"}], "method": {"slab": "The slab was cut from the bulk crystal, with 4 planes of Cu, and an H on each outer O of both sides, so that every Cu is Cu(I) with two bonds. The whole slab was relaxed, and its lower half then held. Three anneals of 1.5 ps from 550 K in r²SCAN+rVV10 found no lower form. For this record DFT relaxed all but the 56 held atoms of the slab's 120 (Cu₆₄H₁₆O₄₀), in a periodic cell of 11.96 by 11.96 Å at 90° (1.43 nm²) that is 32.5 Å high.", "dft": "Plane-wave PAW DFT, with a cutoff of 540 eV (around which the plane waves fade out), the Γ point alone, Gaussian smearing of 0.01 eV and a dipole correction. Each gas is one molecule in a box, at the same cutoff. Structures were converged on r²SCAN+rVV10's own forces, to 0.03 eV/Å unless a doubt says otherwise, by our optimiser, in which a learned potential only chooses the next point. Each energy is then a single point with a search for lower electronic states, magnetic ones included. The values in HSE06-D3(BJ), optB88-vdW and rev-vdW-DF2 are such single points on r²SCAN+rVV10's structures, and not those methods' own minima or saddles. ωB97M-V was run only where r²SCAN+rVV10 gives the slab a gap of over 1.2 eV in all the states concerned.", "search_for_poses": "Poses of the whole molecule were proposed by the learned potential PET-MAD-S 1.6.0 and another learned potential, from 240 starts and by brief heating. DFT relaxed 6 of the lowest. The bound state is the lowest that stayed whole, of those and of the reactions' own starts, and a lower one may exist.", "search_for_reactions": "The sorts of reaction were chosen by rule, from the molecule's groups and the face's sites. Each was searched with the potential PET-MAD (PET-MAD-S 1.6, learned from r²SCAN without spin), with D3(BJ) added, from many docked starts at a few sites of each kind and from the lowest poses, by climbing from half-made bonds and by driving them. A second search with a learned potential proposed further paths. DFT followed the likeliest paths of the likeliest sorts, going by their tops and by how firmly their products are held. A product is its own path's, and a lower one may lie at another site. A saddle has a negative curvature in DFT, and was followed down on both sides. No barrier was searched for between the gas, the bound state and a path's own start. A lower path, or another reaction altogether, may exist.", "warnings": "The optimiser's points go through the program's interface for dynamics, which can warn of a trajectory's energy whenever the search jumps to an unrelated structure. A real change of electronic state at a given structure shows against its single point, and is then listed as a doubt.", "states": "All of these are r²SCAN+rVV10's, unless a key names another method. An atom's number is its place in the cell, and a bonded neighbour is any atom within about 1.3 times the sum of the covalent radii, which at a saddle can be a mere contact. Energies count from the surface before the step, with any arriving gas far away. An imaginary wavenumber is from DFT's curvature along a direction that the optimiser's model gave, so its size is a lower limit. A slab's gap and edges are those of the whole thin slab at its k-points, surface states and underside included, so they aren't the material's own. Where a molecule has no bound empty level, its LUMO is a state of its box. The dipole is the whole cell's, and is positive where its positive end is on top. Lists of vibrations hold the other atoms still, and so can give a smaller imaginary one. Positions are those of the molecule and the atoms that hold it, with the vacuum along +z."}, "known_errors": ["This method's transition states missed our check against measurements: r²SCAN+rVV10 put 18 of 19, mostly of small molecules on silicon and metals, lower against the gas than experiments do, and was off by 0.38 eV on average (76% of their mean size, or 3.7 decades in a rate at 250 °C), and rev-vdW-DF2 by 0.30 eV (59%). A second check judged r²SCAN+rVV10's mean errors by pass marks that we fixed beforehand. Its measurements are mostly of small molecules, and its desorptions mostly of weakly bound ones, near 200 K. The 55 free-energy barriers to desorption from metals were 22% off, mostly too high, which passes, but is no better than guessing one value for all (rev-vdW-DF2 was 30% off, mostly too low, and misses). Without Au and Ag r²SCAN+rVV10's error is 32%, which would miss. The 31 on bare oxides and graphite were 18% off, which passes (rev-vdW-DF2 was 29% off, and misses). The 20 prefactors of desorption were 1.5 decades off, mostly too high, which only just passes, but is no better than guessing one value for all. The 16 free-energy barriers to a first reaction on metals were 26% off, mostly too low, which misses (rev-vdW-DF2 was 26% off, mostly too low, and misses). The 14 free-energy barriers to a layer's decomposition on metals were 51% off, mostly too high, which misses, and is no better than guessing one value for all (rev-vdW-DF2 was 50% off, and misses). The worst was four times too high, in a perfect layer that left its fragments no free site, and 3 more layers gave no value. The 10 chances that a precursor reacts at a collision were 4.2 decades off, too high in 8, which misses, and is no better than guessing one value for all (rev-vdW-DF2 was 4.0 decades off, too high in 8, and misses). About half of those references are our estimates from the dose that saturates a face, whereas the calculation is for its best site. The 12 chances that H₂ or CH₄ reacts at a collision with a metal were 1.6 decades off, too high in 12, which passes (rev-vdW-DF2 was 1.0 decades off, too high in 10, and passes). The 43 full layers' densities were 27% off, which misses. On metals the outcome was right for 42 of 43 molecules that react on heating, and 18 of 27 that leave whole, which misses. Another 5 of its slowest cases hadn't ended. No rate was checked for a precursor of Mo, Ru or Hf, on a native oxide, or for any precursor on a layer.", "In r²SCAN+rVV10, 39 bound states moved by 0.02 eV on average (1% of the binding), and by 0.2 eV at most. The tops of 34 fastest reactions moved by 0.11 eV (11% of the barrier): four were lower by 0.1 to 0.5 eV, and three were higher, the worst by 0.8 and 1.2 eV. Once a slower reaction's top fell by 0.5 eV, which made it the fastest. Both searches share their potentials and their rules for sites, so they can miss the same path.", "Outside the rates, energies are electronic ones, extrapolated to no smearing, with no zero-point, thermal or entropy terms and no spin–orbit coupling. They hold for this slab and coverage, and the slab's size wasn't varied for this case.", "The face is one ideal slab, without steps, defects or impurities other than any that its description names, and it carries one such molecule in each cell.", "These are calculated steps on ideal slabs, and no forecast of whether or where a film grows, even where the methods agree. A rule that we built on such steps called 22 of 50 published cases of selective deposition rightly (44%), where always saying “no selectivity” gets 25."], "doubts": ["A real native oxide is disordered, can have Cu(II) at its top, and has the metal beneath it. This slab has none of those, and no Cu that lacks a bond.", "Some of these results are doubtful; see the notes after them."], "binding": {"value": {"quantity": "adsorption energy, which is negative where it binds. With its sign turned it's the barrier to desorption, if none lies in the way of adsorption", "eV": {"r²SCAN+rVV10": -1.9, "HSE06-D3(BJ)": -1.86, "optB88-vdW": -1.73, "rev-vdW-DF2": -1.49}, "agreement": "The slab's 4 methods with dispersion agree on the sign, and span 0.41 eV, or 22% of r²SCAN+rVV10's value."}, "relaxed_poses_above_the_lowest_in_r²SCAN+rVV10_eV": "0.00, 0.03, 0.04, 0.04, 0.05, 0.10. These are the relaxations' own energies, before any search for a lower magnetic state.", "held_by": "1 bond between its Al and the face's O, 1 bond between its O and the face's Cu and 1 hydrogen bond between its O and the face's H", "shortest_distances_Å": {"its Al to the face's O": 1.84, "its O to the face's Cu": 1.89, "its O to the face's H": 2.06}, "its_most_stretched_bond": "Al–O, by 8%", "states": {"the surface alone": {"bonded_neighbours_Å": {"Cu81": "O74 1.84, O97 1.85", "O97": "H113 0.97, Cu89 1.85, Cu81 1.85"}, "bader_charges_e": {"Cu81": 0.59, "O97": -1.16}, "gap_eV": {"r²SCAN+rVV10": 1.15, "HSE06-D3(BJ)": 2.39}, "band_edges_from_the_vacuum_eV": {"r²SCAN+rVV10": {"highest_filled": -4.16, "lowest_empty": -3.0}, "HSE06-D3(BJ)": {"highest_filled": -4.9, "lowest_empty": -2.51}}, "dipole_e_Å": 0.01}, "the free molecule": {"bonded_neighbours_Å": {"Al121": "O133 1.70, C122 1.94, C126 1.95", "O133": "C131 1.42, Al121 1.70"}, "bader_charges_e": {"Al121": 2.4, "O133": -1.43}, "homo_lumo_gap_eV": {"r²SCAN+rVV10": 5.97, "HSE06-D3(BJ)": 6.39}}, "the bound molecule": {"bonded_neighbours_Å": {"Cu81": "O74 1.84, O133 1.89, Cu91 2.49", "O97": "H113 0.97, Al121 1.84, Cu89 1.87", "Al121": "O133 1.83, O97 1.84, C122 1.96, C126 1.97", "O133": "C131 1.46, Al121 1.83, Cu81 1.89"}, "bader_charges_e": {"Cu81": 0.62, "O97": -1.36, "Al121": 2.47, "O133": -1.32, "sum over the atoms from the gas": 0.12}, "gap_eV": {"r²SCAN+rVV10": 1.15, "HSE06-D3(BJ)": 2.39}, "dipole_e_Å": -0.02}}, "vibrations": {"method": "r²SCAN+rVV10, harmonic, with imaginary wavenumbers written as negative", "moving_atoms": "C5H15AlO2", "zero_point_energy_less_the_reactants_eV": 0.06, "wavenumbers_per_cm": [3680, 3515, 3112, 3097, 3091, 3085, 3085, 3071, 3066, 3027, 3015, 3007, 2996, 2995, 2955, 1493, 1481, 1473, 1462, 1450, 1446, 1439, 1418, 1400, 1385, 1369, 1352, 1220, 1193, 1189, 1157, 1120, 979, 949, 938, 920, 846, 828, 774, 712, 686, 680, 646, 625, 607, 579, 558, 456, 425, 414, 406, 353, 315, 275, 236, 226, 198, 192, 163, 149, 135, 131, 120, 110, 92, 91, 76, 65, 42]}, "positions_Å": "O74 2.96 9.05 13.00; Cu81 2.28 8.58 14.65; Cu89 2.87 4.65 13.90; Cu91 3.20 10.72 13.80; O97 2.93 6.02 15.17; H113 3.85 6.33 15.17; Al121 2.05 6.42 16.73; C122 3.23 6.03 18.24; H123 3.15 4.97 18.51; H124 2.98 6.59 19.15; H125 4.29 6.22 18.04; C126 0.21 5.72 16.73; H127 -0.37 6.30 17.46; H128 0.08 4.67 16.99; H129 -0.28 5.86 15.75; C130 1.34 10.43 17.33; C131 2.20 9.19 17.48; C132 3.68 9.51 17.43; O133 1.86 8.23 16.45; H134 1.58 11.15 18.11; H135 0.28 10.18 17.42; H136 1.52 10.90 16.36; H137 1.97 8.71 18.44; H138 4.28 8.61 17.57; H139 3.94 9.94 16.46; H140 3.95 10.23 18.21"}, "reactions": [{"sort": "exchange of its OiPr with the face's O–H", "equation": "O–H* + AlMe₂(OiPr) → O–AlMe₂* + iPrOH", "reacting_bonds": {"where_the_path's_search_began": "at an OH bonded to two Cu, with that group's own hydrogen", "bonds_to_form": ["H118–O133", "Al121–O102"], "bonds_to_break": ["O102–H118"], "bonds_free_to_break_or_stay": ["Al121–O133"]}, "outcome": "One saddle was found on the path.", "values": [{"quantity": "barrier, from the bound molecule to the highest saddle", "eV": {"r²SCAN+rVV10": 0.6, "HSE06-D3(BJ)": 0.49, "optB88-vdW": 0.53, "rev-vdW-DF2": 0.49}, "agreement": "The slab's 4 methods with dispersion span 0.11 eV, or 18% of r²SCAN+rVV10's value."}, {"quantity": "energy of the highest saddle, from the reactants apart", "eV": {"r²SCAN+rVV10": -1.3, "HSE06-D3(BJ)": -1.37, "optB88-vdW": -1.2, "rev-vdW-DF2": -1.0}, "agreement": "The slab's 4 methods with dispersion agree on the sign, and span 0.37 eV, or 28% of r²SCAN+rVV10's value."}, {"quantity": "reaction energy with all the products on the surface, from the reactants apart", "eV": {"r²SCAN+rVV10": -2.08, "HSE06-D3(BJ)": -2.15, "optB88-vdW": -2.01, "rev-vdW-DF2": -1.77}, "agreement": "The slab's 4 methods with dispersion agree on the sign, and span 0.38 eV, or 18% of r²SCAN+rVV10's value."}, {"quantity": "reaction energy with the by-product in the gas, from the reactants apart", "eV": {"r²SCAN+rVV10": -0.83, "HSE06-D3(BJ)": -0.86, "optB88-vdW": -0.68, "rev-vdW-DF2": -0.61}, "agreement": "The slab's 4 methods with dispersion agree on the sign, and span 0.25 eV, or 30% of r²SCAN+rVV10's value."}, {"quantity": "desorption energy of the by-product, which includes the surface's relaxation afterwards, with no barrier searched for", "eV": {"r²SCAN+rVV10": 1.24, "HSE06-D3(BJ)": 1.29, "optB88-vdW": 1.33, "rev-vdW-DF2": 1.17}, "agreement": "The slab's 4 methods with dispersion agree on the sign, and span 0.16 eV, or 13% of r²SCAN+rVV10's value."}], "states": [{"state": "the path's start", "is": "a minimum", "energy_eV": -1.59, "lengths_Å": {"H118–O133": 2.41, "Al121–O102": 1.96, "O102–H118": 0.97, "Al121–O133": 1.73}, "bonded_neighbours_Å": {"O102": "H118 0.97, Cu94 1.91, Cu86 1.91, Al121 1.96", "H118": "O102 0.97", "Al121": "O133 1.73, O102 1.96, C126 1.98, C122 1.98", "O133": "C131 1.40, Al121 1.73"}, "bader_charges_e": {"O102": -1.31, "H118": 0.6, "Al121": 2.47, "O133": -1.42, "sum over the atoms from the gas": 0.02}, "gap_eV": {"r²SCAN+rVV10": 1.14, "HSE06-D3(BJ)": 2.38}, "dipole_e_Å": -0.31}, {"state": "the saddle", "is": "a saddle", "energy_eV": -1.3, "lengths_Å": {"H118–O133": 1.27, "Al121–O102": 1.88, "O102–H118": 1.19, "Al121–O133": 1.85}, "angles_deg": {"O102–H118–O133": 137, "Al121–O133–H118": 73, "H118–O102–Al121": 74, "O133–Al121–O102": 76}, "imaginary_wavenumber_per_cm": 1002, "bonded_neighbours_Å": {"O102": "H118 1.19, Cu86 1.86, Cu94 1.87, Al121 1.88", "H118": "O102 1.19, Al121 1.92", "Al121": "O133 1.85, O102 1.88, H118 1.92, C122 1.96, C126 1.97", "O133": "C131 1.43, Al121 1.85"}, "bader_charges_e": {"O102": -1.36, "H118": 0.61, "Al121": 2.45, "O133": -1.33}, "gap_eV": {"r²SCAN+rVV10": 1.16, "HSE06-D3(BJ)": 2.4}, "dipole_e_Å": 0.07}, {"state": "the path's end", "is": "a minimum", "energy_eV": -2.08, "lengths_Å": {"H118–O133": 1.0, "Al121–O102": 1.75, "O102–H118": 3.03, "Al121–O133": 1.93}, "bonded_neighbours_Å": {"O102": "Al121 1.75, Cu94 1.81, Cu86 1.81", "H118": "O133 1.00", "Al121": "O102 1.75, O133 1.93, C126 1.96, C122 1.97", "O133": "H118 1.00, C131 1.47, Al121 1.93"}, "bader_charges_e": {"O102": -1.39, "H118": 0.65, "Al121": 2.47, "O133": -1.31}, "gap_eV": {"r²SCAN+rVV10": 1.14, "HSE06-D3(BJ)": 2.38}, "dipole_e_Å": 0.14}, {"state": "the surface after the step", "is": "a minimum", "lengths_Å": {"Al121–O102": 1.77}, "bonded_neighbours_Å": {"O102": "Al121 1.77, Cu94 1.83, Cu86 1.83", "Al121": "O102 1.77, O99 2.01, C126 1.96, C122 1.97"}, "bader_charges_e": {"O102": -1.39, "Al121": 2.46}, "gap_eV": {"r²SCAN+rVV10": 1.12, "HSE06-D3(BJ)": 2.33}, "band_edges_from_the_vacuum_eV": {"r²SCAN+rVV10": {"highest_filled": -4.42, "lowest_empty": -3.3}, "HSE06-D3(BJ)": {"highest_filled": -5.17, "lowest_empty": -2.84}}, "dipole_e_Å": -0.19, "other_bonds_since_the_reactants": "O99–Al121 formed"}, {"state": "the leaving gas", "is": "a molecule of C₃H₈O", "lengths_Å": {"H118–O133": 0.96}, "bonded_neighbours_Å": {"H118": "O133 0.96", "O133": "H118 0.96, C131 1.43"}, "bader_charges_e": {"H118": 0.55, "O133": -1.11}, "homo_lumo_gap_eV": {"r²SCAN+rVV10": 6.3, "HSE06-D3(BJ)": 6.89}}], "vibrations_at_its_top": {"method": "r²SCAN+rVV10, harmonic, with imaginary wavenumbers written as negative", "moving_atoms": "C5H14AlO2", "zero_point_energy_less_the_reactants_eV": -0.06, "wavenumbers_per_cm": [3113, 3103, 3091, 3070, 3066, 3065, 3050, 3031, 3024, 2994, 2984, 2978, 2959, 1820, 1492, 1486, 1475, 1466, 1453, 1447, 1444, 1438, 1398, 1377, 1376, 1356, 1248, 1212, 1203, 1186, 1152, 1145, 998, 937, 927, 856, 722, 707, 688, 684, 611, 601, 574, 566, 512, 466, 404, 387, 327, 285, 240, 226, 207, 203, 200, 144, 137, 118, 111, 84, 80, 69, 54, 47, 27, -1013]}, "positions_Å": {"the saddle": "Cu86 -0.13 10.31 13.85; Cu94 0.09 7.56 13.81; O102 -0.07 8.91 15.08; H118 0.62 9.23 16.00; Al121 -0.92 8.29 16.63; C122 -2.69 9.03 17.06; H123 -2.98 9.90 16.47; H124 -2.76 9.32 18.12; H125 -3.45 8.25 16.91; C126 -0.61 6.36 16.89; H127 -1.34 5.87 17.54; H128 0.37 6.24 17.38; H129 -0.53 5.76 15.97; C130 0.13 11.57 17.31; C131 0.75 10.38 18.02; C132 2.23 10.56 18.27; O133 0.57 9.17 17.27; H134 0.25 12.48 17.89; H135 -0.94 11.40 17.15; H136 0.62 11.72 16.34; H137 0.24 10.23 18.98; H138 2.65 9.70 18.79; H139 2.75 10.67 17.31; H140 2.42 11.46 18.86", "the surface after the step": "Cu86 0.11 10.48 13.64; Cu94 0.35 7.78 13.96; O99 2.61 11.61 15.20; O102 0.64 9.30 14.94; Al121 1.37 10.35 16.16; C122 0.02 11.59 16.90; H123 -0.22 12.37 16.17; H124 0.35 12.11 17.80; H125 -0.90 11.06 17.15; C126 2.72 9.44 17.26; H127 3.19 10.08 18.01; H128 3.53 9.01 16.64; H129 2.28 8.60 17.80"}}, {"sort": "exchange of its Me with the face's O–H", "equation": "O–H* + AlMe₂(OiPr) → O–AlMe(OiPr)* + CH₄", "reacting_bonds": {"where_the_path's_search_began": "at an OH bonded to two Cu, with that group's own hydrogen, from a start that also touches an OH bonded to two Cu", "bonds_to_form": ["H119–C122", "Al121–O103"], "bonds_to_break": ["O103–H119", "Al121–C122"], "pairs_that_the_search_drew_together": ["Al121–O100"]}, "outcome": "One saddle was found on the path. The product has a lower form, which a learned potential found and DFT relaxed, and the way to it wasn't calculated.", "values": [{"quantity": "barrier, from the bound molecule to the highest saddle", "eV": {"r²SCAN+rVV10": 0.76, "HSE06-D3(BJ)": 0.66, "optB88-vdW": 0.66, "rev-vdW-DF2": 0.62}, "agreement": "The slab's 4 methods with dispersion span 0.14 eV, or 18% of r²SCAN+rVV10's value."}, {"quantity": "energy of the highest saddle, from the reactants apart", "eV": {"r²SCAN+rVV10": -1.15, "HSE06-D3(BJ)": -1.21, "optB88-vdW": -1.07, "rev-vdW-DF2": -0.87}, "agreement": "The slab's 4 methods with dispersion agree on the sign, and span 0.34 eV, or 30% of r²SCAN+rVV10's value."}, {"quantity": "reaction energy with all the products on the surface, from the reactants apart", "eV": {"r²SCAN+rVV10": -2.48, "HSE06-D3(BJ)": -2.52, "optB88-vdW": -2.48, "rev-vdW-DF2": -2.21}, "agreement": "The slab's 4 methods with dispersion agree on the sign, and span 0.31 eV, or 13% of r²SCAN+rVV10's value."}, {"quantity": "reaction energy with the by-product in the gas, from the reactants apart", "eV": {"r²SCAN+rVV10": -2.25, "HSE06-D3(BJ)": -2.23, "optB88-vdW": -2.2, "rev-vdW-DF2": -2.01}, "agreement": "The slab's 4 methods with dispersion agree on the sign, and span 0.24 eV, or 11% of r²SCAN+rVV10's value."}, {"quantity": "the same, with the product in its settled form", "eV": {"r²SCAN+rVV10": -2.62, "HSE06-D3(BJ)": -2.53, "optB88-vdW": -2.47, "rev-vdW-DF2": -2.29}, "agreement": "The slab's 4 methods with dispersion agree on the sign, and span 0.33 eV, or 13% of r²SCAN+rVV10's value."}, {"quantity": "desorption energy of the by-product, which includes the surface's relaxation afterwards, with no barrier searched for", "eV": {"r²SCAN+rVV10": 0.23, "HSE06-D3(BJ)": 0.29, "optB88-vdW": 0.28, "rev-vdW-DF2": 0.2}, "agreement": "The slab's 4 methods with dispersion agree on the sign, and span 0.09 eV, or 39% of r²SCAN+rVV10's value."}], "states": [{"state": "the saddle", "is": "a saddle", "energy_eV": -1.15, "lengths_Å": {"H119–C122": 1.49, "Al121–O103": 1.83, "O103–H119": 1.19, "Al121–C122": 2.12, "Al121–O100": 3.81}, "angles_deg": {"O103–H119–C122": 153, "Al121–C122–H119": 56, "H119–O103–Al121": 68, "C122–Al121–O103": 82}, "imaginary_wavenumber_per_cm": 1174, "bonded_neighbours_Å": {"O100": "H116 0.98, Cu92 1.83, Cu84 1.84", "O103": "H119 1.19, Al121 1.83, Cu95 1.86, Cu87 1.87", "H119": "O103 1.19, Al121 1.78", "Al121": "O133 1.73, O103 1.83, H119 1.78, C126 1.95, C122 2.12", "C122": "H125 1.09, H124 1.09, H123 1.10, Al121 2.12"}, "bader_charges_e": {"O100": -1.2, "O103": -1.35, "H119": 0.47, "Al121": 2.48, "C122": -0.64}, "gap_eV": {"r²SCAN+rVV10": 1.16, "HSE06-D3(BJ)": 2.4}, "dipole_e_Å": 0.12}, {"state": "the path's end", "is": "a minimum", "energy_eV": -2.48, "lengths_Å": {"H119–C122": 1.09, "Al121–O103": 1.7, "O103–H119": 2.87, "Al121–C122": 3.17, "Al121–O100": 3.62}, "bonded_neighbours_Å": {"O100": "H116 0.98, Cu92 1.84, Cu84 1.84", "O103": "Al121 1.70, Cu95 1.82, Cu87 1.84", "H119": "C122 1.09", "Al121": "O103 1.70, O133 1.71, C126 1.94", "C122": "H124 1.09, H125 1.09, H119 1.09, H123 1.09"}, "bader_charges_e": {"O100": -1.19, "O103": -1.44, "H119": 0.01, "Al121": 2.46, "C122": -0.04}, "gap_eV": {"r²SCAN+rVV10": 1.15, "HSE06-D3(BJ)": 2.39}, "dipole_e_Å": 0.25}, {"state": "the surface after the step", "is": "a minimum", "lengths_Å": {"Al121–O103": 1.72, "Al121–O100": 3.23}, "bonded_neighbours_Å": {"O100": "H116 0.99, Cu92 1.83, Cu84 1.84", "O103": "Al121 1.72, Cu95 1.82, Cu87 1.84", "Al121": "O103 1.72, O133 1.72, C126 1.95, Cu92 2.90"}, "bader_charges_e": {"O100": -1.19, "O103": -1.42, "Al121": 2.42}, "gap_eV": {"r²SCAN+rVV10": 1.16, "HSE06-D3(BJ)": 2.4}, "band_edges_from_the_vacuum_eV": {"r²SCAN+rVV10": {"highest_filled": -4.03, "lowest_empty": -2.88}, "HSE06-D3(BJ)": {"highest_filled": -4.77, "lowest_empty": -2.37}}, "dipole_e_Å": 0.11, "other_bonds_since_the_reactants": "Cu92–Al121 formed"}, {"state": "the settled product", "bonded_neighbours_Å": {"O100": "H116 0.98, Cu92 1.83, Cu84 1.84", "O103": "Al121 1.74, Cu95 1.83, Cu87 1.85", "Al121": "O103 1.74, O133 1.76, O104 1.97, C126 1.96"}, "bader_charges_e": {"O100": -1.19, "O103": -1.4, "Al121": 2.51}, "gap_eV": {"r²SCAN+rVV10": 1.11, "HSE06-D3(BJ)": 2.33}, "dipole_e_Å": -0.06}]}, {"sort": "scission of its Al–Me bond", "equation": "AlMe₂(OiPr) → AlMe(OiPr)* + Me*", "reacting_bonds": {"where_the_path's_search_began": "with the molecule's Al brought to an OH bonded to two Cu, and its C to a Cu atom bonded to two O", "bonds_to_form": ["Al121–O97", "C126–Cu94"], "bonds_to_break": ["Al121–C126"]}, "outcome": "One saddle was found on the path. The product has a lower form, which a learned potential found and DFT relaxed, and the way to it wasn't calculated. The reaction energy is that form's.", "values": [{"quantity": "barrier, from the bound molecule to the highest saddle", "eV": {"r²SCAN+rVV10": 1.08, "HSE06-D3(BJ)": 1.3, "optB88-vdW": 1.15, "rev-vdW-DF2": 1.12}, "agreement": "The slab's 4 methods with dispersion span 0.22 eV, or 20% of r²SCAN+rVV10's value."}, {"quantity": "energy of the highest saddle, from the reactants apart", "eV": {"r²SCAN+rVV10": -0.82, "HSE06-D3(BJ)": -0.57, "optB88-vdW": -0.58, "rev-vdW-DF2": -0.37}, "agreement": "The slab's 4 methods with dispersion agree on the sign, and span 0.45 eV, or 55% of r²SCAN+rVV10's value."}, {"quantity": "reaction energy with all the products on the surface, from the reactants apart", "eV": {"r²SCAN+rVV10": -1.65, "HSE06-D3(BJ)": -1.46, "optB88-vdW": -1.52, "rev-vdW-DF2": -1.31}, "agreement": "The slab's 4 methods with dispersion agree on the sign, and span 0.34 eV, or 21% of r²SCAN+rVV10's value."}], "states": [{"state": "the saddle", "is": "a saddle", "energy_eV": -0.82, "lengths_Å": {"Al121–O97": 1.75, "C126–Cu94": 1.91, "Al121–C126": 2.65}, "angles_deg": {"C126–Al121–O97": 97, "Al121–C126–Cu94": 87}, "imaginary_wavenumber_per_cm": 157, "bonded_neighbours_Å": {"Cu94": "O73 1.89, C126 1.91, Cu88 2.48, Cu81 2.57", "O97": "H113 1.00, Al121 1.75, Cu89 1.89", "Al121": "O133 1.73, O97 1.75, C122 1.94", "C126": "H127 1.09, H129 1.10, H128 1.11, Cu94 1.91"}, "bader_charges_e": {"Cu94": 0.43, "O97": -1.45, "Al121": 2.49, "C126": -0.35, "sum over the atoms from the gas": 0.42}, "gap_eV": {"r²SCAN+rVV10": 1.14, "HSE06-D3(BJ)": 2.33}, "dipole_e_Å": 0.23, "other_bonds_since_the_reactants": "Cu81–Cu86, Cu81–Cu91, Cu81–O102 and Cu88–Cu94 formed, and Cu81–O97 and Cu94–O102 parted"}, {"state": "the settled product", "bonded_neighbours_Å": {"Cu94": "O73 1.87, C126 1.90, Cu88 2.54", "O97": "H113 1.01, Al121 1.76, Cu89 1.88", "Al121": "O97 1.76, O133 1.78, O98 1.87, C122 1.94", "C126": "H129 1.10, H127 1.10, H128 1.10, Cu94 1.90"}, "bader_charges_e": {"Cu94": 0.4, "O97": -1.44, "Al121": 2.52, "C126": -0.31}, "gap_eV": {"r²SCAN+rVV10": 1.04, "HSE06-D3(BJ)": 2.21}, "dipole_e_Å": 0.2}]}], "rates": {"about": "Rates are by transition-state theory, from each named method's energies on r²SCAN+rVV10's structures, with a value for each temperature. The spread is the range of the methods' logarithms. rev-vdW-DF2 and optB88-vdW are close kin, so their agreement shows little. Gases are ideal, with their translation, rigid rotation, symmetry number and spin. Calculated vibrations are r²SCAN+rVV10's harmonic ones, of the whole molecule and of the surface's light atoms that it engages. A small imaginary one counts as real, and any under 50 cm⁻¹ is raised to that. Estimated vibrations come from a rule of ours, which turns a gas's rigid motions into soft vibrations and is fitted to calculated ones, so their prefactors are only typical ones. On 919 calculated states, most of them outside that fit, it misses the free energy's thermal part by 12% on average (about 13-fold in a rate at 280 °C), and by far more with bulky ligands, so it's shifted to match a like calculated state where there is one. Every site is taken to cover 0.2 nm², to match the calculated one, to ignore its neighbours and to trap each molecule that strikes it while it's empty. Desorption follows from that by detailed balance. “At once” marks a constant over kT/h, about 10¹³ s⁻¹, where this theory fails and no spread is given. A reaction's rate is how fast an unreacted site is converted for good, if that were its only reaction. A product can fall back until its by-product leaves, or until a further step uses it up, which is assumed to take a second. Only the time that a site spends unreacted is counted, so a rate can exceed that step's. The rate includes the wait for a molecule, so it can't exceed the collisions, and methods that all reach that limit may still differ on the barrier. Tunnelling, other conformers and a weakly bound molecule's free gliding are left out, so the spread isn't the whole error. These are single steps on an ideal face, and not rates of growth.", "celsius": [150, 250, 350, 450], "gas_pressure_Pa": 10, "log10_collisions_with_a_site_per_second": [4.4, 4.3, 4.3, 4.3], "the_whole_molecule": {"vibrations": "calculated", "entropy_of_adsorption_J_per_mol_K_at_250_C_and_1_bar": -227, "desorption": {"log10_prefactor_per_second_at_250_C": 20.0, "arrhenius_activation_energy_eV_at_250_C": {"r²SCAN+rVV10": 1.81, "rev-vdW-DF2": 1.39, "optB88-vdW": 1.64, "HSE06-D3(BJ)": 1.77}, "log10_rate_constant_per_second": {"r²SCAN+rVV10": [-1.5, 2.6, 5.4, 7.4], "rev-vdW-DF2": [3.4, 6.6, 8.7, 10.2], "optB88-vdW": [0.5, 4.2, 6.8, 8.6], "HSE06-D3(BJ)": [-1.1, 3.0, 5.7, 7.6], "spread": [4.9, 4.0, 3.3, 2.8]}}, "log10_share_of_sites_taken_if_it_did_not_react": {"r²SCAN+rVV10": [0.0, 0.0, -1.1, -3.1], "rev-vdW-DF2": [0.0, -2.3, -4.4, -6.0], "optB88-vdW": [0.0, -0.3, -2.5, -4.3], "HSE06-D3(BJ)": [0.0, 0.0, -1.4, -3.4], "spread": [0.0, 2.3, 3.3, 2.9]}}, "reactions": [{"equation": "O–H* + AlMe₂(OiPr) → O–AlMe₂* + iPrOH", "vibrations": "calculated", "over_its_transition_state_from_the_bound_molecule": {"log10_prefactor_per_second_at_250_C": 13.5, "arrhenius_activation_energy_eV_at_250_C": {"r²SCAN+rVV10": 0.5, "rev-vdW-DF2": 0.39, "optB88-vdW": 0.43, "HSE06-D3(BJ)": 0.39}, "log10_rate_constant_per_second": {"r²SCAN+rVV10": [7.5, 8.6, 9.4, 10.0], "rev-vdW-DF2": [8.8, 9.7, 10.3, 10.8], "optB88-vdW": [8.3, 9.3, 10.0, 10.5], "HSE06-D3(BJ)": [8.8, 9.7, 10.3, 10.7], "spread": [1.3, 1.1, 0.9, 0.8]}}, "log10_reverse_rate_constant_per_second": {"r²SCAN+rVV10": [5.3, 6.8, 7.9, 8.6], "rev-vdW-DF2": [5.3, 6.8, 7.9, 8.6], "optB88-vdW": [4.9, 6.5, 7.6, 8.4], "HSE06-D3(BJ)": [5.3, 6.8, 7.8, 8.6], "spread": [0.4, 0.3, 0.3, 0.2]}, "desorption_of_its_by_product": {"log10_prefactor_per_second_at_250_C": 17.4, "arrhenius_activation_energy_eV_at_250_C": {"r²SCAN+rVV10": 1.14, "rev-vdW-DF2": 1.06, "optB88-vdW": 1.22, "HSE06-D3(BJ)": 1.19}, "log10_rate_constant_per_second": {"r²SCAN+rVV10": [3.8, 6.4, 8.2, 9.4], "rev-vdW-DF2": [4.7, 7.1, 8.8, 9.9], "optB88-vdW": [2.8, 5.6, 7.5, 8.8], "HSE06-D3(BJ)": [3.2, 5.9, 7.8, 9.1], "spread": [1.9, 1.5, 1.3, 1.1]}}, "log10_chance_that_a_colliding_molecule_reacts_before_it_leaves": {"r²SCAN+rVV10": [0.0, 0.0, 0.0, 0.0], "rev-vdW-DF2": [0.0, 0.0, 0.0, -0.1], "optB88-vdW": [0.0, 0.0, 0.0, 0.0], "HSE06-D3(BJ)": [0.0, 0.0, 0.0, 0.0], "spread": [0.0, 0.0, 0.0, 0.1]}, "log10_rate_per_site_per_second_if_it_were_the_only_reaction": {"r²SCAN+rVV10": [4.4, 4.3, 4.3, 4.3], "rev-vdW-DF2": [4.4, 4.3, 4.3, 4.1], "optB88-vdW": [4.4, 4.3, 4.3, 4.3], "HSE06-D3(BJ)": [4.4, 4.3, 4.3, 4.3], "spread": [0.0, 0.0, 0.0, 0.2]}}, {"equation": "O–H* + AlMe₂(OiPr) → O–AlMe(OiPr)* + CH₄", "vibrations": "calculated and estimated", "over_its_transition_state_from_the_bound_molecule": {"log10_prefactor_per_second_at_250_C": 13.2, "log10_rate_constant_per_second": {"r²SCAN+rVV10": [5.4, 6.8, 7.9, 8.6], "rev-vdW-DF2": [7.0, 8.2, 9.0, 9.6], "optB88-vdW": [6.5, 7.8, 8.6, 9.3], "HSE06-D3(BJ)": [6.5, 7.8, 8.7, 9.3], "spread": [1.6, 1.4, 1.1, 1.0]}}, "log10_rate_per_site_per_second_if_it_were_the_only_reaction": {"r²SCAN+rVV10": [4.3, 4.3, 4.3, 4.2], "rev-vdW-DF2": [4.4, 4.3, 4.1, 3.5], "optB88-vdW": [4.4, 4.3, 4.3, 4.2], "HSE06-D3(BJ)": [4.4, 4.3, 4.3, 4.3], "spread": [0.1, 0.0, 0.2, 0.8]}}, {"equation": "AlMe₂(OiPr) → AlMe(OiPr)* + Me*", "note": "By r²SCAN+rVV10 at 150 °C its product mostly falls back, so its rate rests on the assumed further step, and would be higher if that is quicker.", "vibrations": "calculated and estimated", "over_its_transition_state_from_the_bound_molecule": {"log10_prefactor_per_second_at_250_C": 13.5, "log10_rate_constant_per_second": {"r²SCAN+rVV10": [1.1, 3.5, 5.1, 6.2], "rev-vdW-DF2": [0.6, 3.1, 4.8, 6.0], "optB88-vdW": [0.3, 2.8, 4.5, 5.8], "HSE06-D3(BJ)": [-1.4, 1.4, 3.4, 4.8], "spread": [2.5, 2.1, 1.7, 1.4]}}, "log10_rate_per_site_per_second_if_it_were_the_only_reaction": {"r²SCAN+rVV10": [-1.6, -1.2, -2.1, -3.9], "rev-vdW-DF2": [-0.7, -2.7, -4.7, -6.2], "optB88-vdW": [-1.1, -1.0, -3.0, -4.7], "HSE06-D3(BJ)": [-3.3, -2.6, -3.5, -5.1], "spread": [2.6, 1.7, 2.6, 2.3]}}]}, "notes_on_the_results": {"doubts": ["The face has rearranged under the bound molecule, in that 1 of its Cu–O bonds parted. The binding includes that, and no barrier to it was searched for."]}, "run_times": ["placing of the adsorbate's starts, by geometry alone: 4 s on 4 vCPUs (Intel Xeon).", "relaxations with a learned potential, and not DFT, 2 runs (140 atoms): 2 to 39 s each on one shared H100.", "anneals by molecular dynamics, and relaxations with a learned potential, and not DFT, 4 runs (128 to 140 atoms): 38 to 57 s each on one shared H100.", "search for poses with the learned potential PET-MAD-S 1.6.0 and D3 (140 atoms): 1,349 s on 16 vCPUs (Intel Xeon).", "r²SCAN+rVV10 relaxation, with the learned potential PET-MAD choosing the steps, 16 runs (120 to 140 atoms): 53 to 453 s each on 16 vCPUs (AMD EPYC, Intel Xeon).", "r²SCAN+rVV10 single point, with a search for lower electronic states, 20 runs (120 to 140 atoms): 114 to 1,205 s each on 16 vCPUs (AMD EPYC, Intel Xeon).", "r²SCAN+rVV10 relaxation of a molecule in the DFT code, with the learned potential PET-MAD choosing the steps, 3 runs (5 to 20 atoms): 20 to 69 s each on 8 vCPUs (Intel Xeon).", "r²SCAN+rVV10 single point of a molecule in the DFT code, with a search for lower electronic states, 3 runs (5 to 20 atoms): 25 to 47 s each on 8 vCPUs (AMD EPYC, Intel Xeon).", "search for the step's paths with the learned potential PET-MAD and D3(BJ), 3 runs (140 atoms): 2,966 to 7,127 s each on 32 vCPUs (AMD EPYC, Intel Xeon).", "first guesses at the step's saddles with the learned potential PET-MAD and D3(BJ), 3 runs (140 atoms): 365 to 486 s each on 16 vCPUs (AMD EPYC, Intel Xeon).", "searches for saddles and their ends with a learned potential, and not DFT, 8 runs (140 atoms): 25 to 278 s each on one shared H100.", "turning groups about their bonds, with no energies, 2 runs: 2 s each on 4 vCPUs (AMD EPYC, Intel Xeon).", "checks of the proposed structures with the learned potential PET-MAD and D3(BJ), 2 runs (140 atoms): 290 to 313 s each on 8 vCPUs (AMD EPYC, Intel Xeon).", "r²SCAN+rVV10 search for saddles and their ends in the DFT code, with the learned potential PET-MAD choosing the steps, 3 runs (140 atoms): 1,508 to 4,921 s each on 32 vCPUs (Intel Xeon).", "rev-vdW-DF2 single point of a molecule in the DFT code, with a search for lower electronic states, 3 runs (5 to 20 atoms): 16 to 150 s each on 8 vCPUs (Intel Xeon).", "optB88-vdW single point of a molecule in the DFT code, with a search for lower electronic states, 3 runs (5 to 20 atoms): 16 to 40 s each on 8 vCPUs (AMD EPYC, Intel Xeon).", "HSE06-D3(BJ) single point of a molecule in the DFT code, with a search for lower electronic states (20 atoms): 12 s on one H100.", "HSE06-D3(BJ) single point of a molecule in the DFT code, with a search for lower electronic states, 2 runs (5 to 12 atoms): 16 to 44 s each on 8 vCPUs (Intel Xeon).", "rev-vdW-DF2 single point, with a search for lower electronic states, 4 runs (120 to 140 atoms): 57 to 180 s each on 16 vCPUs (AMD EPYC, Intel Xeon).", "optB88-vdW single point, with a search for lower electronic states, 4 runs (120 to 140 atoms): 74 to 278 s each on 16 vCPUs (AMD EPYC, Intel Xeon).", "HSE06-D3(BJ) single point, with a search for lower electronic states (120 atoms): 23 s on one H200.", "rev-vdW-DF2 single points on 4 structures in the DFT code, with a search for lower electronic states, 2 runs (140 atoms): 482 to 1,019 s each on 16 vCPUs (Intel Xeon).", "optB88-vdW single points on 4 structures in the DFT code, with a search for lower electronic states, 2 runs (140 atoms): 318 to 1,027 s each on 16 vCPUs (AMD EPYC, Intel Xeon).", "HSE06-D3(BJ) single points on 4 structures in the DFT code, with a search for lower electronic states, 2 runs (140 atoms): 2,891 to 11,066 s each on 16 vCPUs (AMD EPYC, Intel Xeon).", "HSE06-D3(BJ) single point, with a search for lower electronic states, 3 runs (135 to 140 atoms): 609 to 2,020 s each on 16 vCPUs (AMD EPYC, Intel Xeon).", "rev-vdW-DF2 single points on 3 structures in the DFT code, with a search for lower electronic states (140 atoms): 795 s on 16 vCPUs (Intel Xeon).", "optB88-vdW single points on 3 structures in the DFT code, with a search for lower electronic states (140 atoms): 758 s on 16 vCPUs (Intel Xeon).", "HSE06-D3(BJ) single points on 3 structures in the DFT code, with a search for lower electronic states (140 atoms): 7,305 s on 16 vCPUs (Intel Xeon).", "r²SCAN+rVV10 force constants by finite differences in the DFT code, 18 runs (120 to 140 atoms): 269 to 3,696 s each on 16 vCPUs (AMD EPYC, Intel Xeon).", "r²SCAN+rVV10 force constants by finite differences in the DFT code, 2 runs (12 to 20 atoms): 290 to 1,429 s each on 8 vCPUs (AMD EPYC, Intel Xeon)."]}